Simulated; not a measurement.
{"formula": "NbNiIr", "space_group": "P6_3/mmc", "property": "Mössbauer parameters", "of": {"nucleus": "193Ir"}, "method": {"name": "r²SCAN", "program": "dft", "known_error": "These runs use's own PAW data, which differ from the ground state's."}, "notes": ["Spin–orbit coupling is left out, which can move the gradients at and beside Ir. In our tests it moved some heavy elements' by next to nothing, and Bi's in Bi₂Se₃ by over half."], "structure": {"cell": {"a": 4.249, "c": 5.372}, "sites": [["Nb", "2c", "1/3", "2/3", 0.25], ["Ni", "2d", "1/3", "2/3", 0.75], ["Ir", "2a", 0, 0, 0]], "relaxed_in": "r²SCAN", "starting_structure": "a calculated one from the Alexandria database"}, "values": {"sites": {"Ir": {"isomer_shift_mm_per_s": 1.04, "quadrupole_splitting_mm_per_s": -3.84, "Vzz_1e21_V_per_m2": -24.9, "asymmetry": 0, "Vzz_axis": "along c (towards a neighbouring Ir)"}}}, "ground_state": {"method": "r²SCAN", "program": "dft", "energy_above_hull_meV_per_atom": 39, "magnetic_order": "none"}, "notes_on_the_results": {"notes": ["The parameters are for atoms at rest. Velocities are for the γ ray of 73 keV. The splitting has the sign of eQVzz, for the ground level's tabulated quadrupole moment Q of +751 mb (Stone, IAEA, INDC(NDS)-0833, 2021).", "By Löwdin's projections in the DFT code, Ir's d orbitals hold 7.95 electrons, and dxy + dx²−y² − (dxz + dyz)/2 − dz² is −0.05, with z along the axis of Vzz. These counts move charge from anions to cations, so they compare only between sites with like neighbours, and to about 0.03 electron. A positive imbalance makes Vzz more positive, but uneven p orbitals, which aren't counted, often outweigh it.", "The isomer shift is against Ir metal, from the density at the nucleus by a straight line that is fitted to the measured shifts of 7 sites. So few sites make the known error itself unsure, and five of them are complex ions, which we calculated in salts of our own choice."]}, "run_times": {"this_property": ["r²SCAN single point with electric field gradients (6 atoms, 5,415 k-points): 37 s on 4 vCPUs (Intel Xeon).", "r²SCAN single point with electric field gradients on a coarser k-mesh as a check (6 atoms, 2,700 k-points): 32 s on 4 vCPUs (Intel Xeon).", "r²SCAN single point (6 atoms, 1,296 k-points): 14 s on 4 vCPUs (AMD EPYC).", "Together these used 5.5 vCPU-minutes."]}}